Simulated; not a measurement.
{"formula": "Pb2TmSbO6", "space_group": "R-3", "property": "elastic stiffness", "method": {"name": "r²SCAN, from the stresses under strains of about 1% with the atoms relaxed, at 0 K", "program": "our DFT code", "known_error": "In our tests of r²SCAN on semiconductors and insulators without moments, the bulk modulus was typically 6% from the measured one (167 crystals), and the shear modulus 4%, mostly too high (57)."}, "notes": ["The constants are the independent ones, in Voigt's notation, with x along a and y in the plane of a and b.", "The first three moduli are a polycrystal's, as Hill's means of Reuss's and Voigt's bounds, and they give the sound speeds and the Debye temperature. The hydrostatic bulk modulus is a single crystal's, in the limit of zero pressure. The minimum conductivity is Cahill's estimate of what vibrations alone would carry in the same solid fully disordered, at high temperature, and isn't the crystal's.", "An elastically stable crystal can still have unstable vibrations.", "With 4f held in the core, any softening from those electrons' order or their response to a strain is left out. In our tests on 19 such crystals of trivalent lanthanides, eight of them elements, the bulk modulus was typically 4% from the measured one.", "The values leave out spin–orbit coupling.", "The remaining notes are on the crystal's structure and ground state.", "Tm is calculated as trivalent, with its 4f electrons held in the core, so their moment and levels are left out. Its PAW file is pslibrary's, regenerated with an added f projector that was set by agreement with VASP.", "Tm's empty 4f level may really lie below the conduction band, and narrow the gap.", "The gap in r²SCAN is usually too narrow, unless a real 4f level lies inside it.", "With spin–orbit coupling a gap in r²SCAN is usually too narrow, so it needn't be nearer the real one than the gap without.", "The ground state's values with spin–orbit coupling are our DFT code's without it, plus the changes that VASP finds in r²SCAN, since our DFT code can't add it with our PAW files that hold 4f electrons in the core."], "caution": "The crystal's structure or ground state is in some doubt; see the notes after the results.", "structure": {"cell": {"a": 5.887, "c": 14.068}, "sites": [["Pb", "6c", 0, 0, 0.2615], ["Tm", "3a", 0, 0, 0], ["Sb", "3b", 0, 0, 0.5], ["O", "18f", 0.0266, 0.4532, 0.2504]], "relaxed_in": "r²SCAN", "starting_structure": "a calculated one from the Materials Project"}, "values": {"bulk_modulus_GPa": 135, "shear_modulus_GPa": 59.1, "young_modulus_GPa": 155, "poisson_ratio": 0.31, "elastically_stable": true, "elastic_constants_GPa": {"C11": 205, "C12": 102, "C13": 93.8, "C33": 229, "C44": 69.7, "C14": -6.8, "C15": 13.8}, "density_g_per_cm3": 9.45, "hydrostatic_bulk_modulus_GPa": 135, "bulk_modulus_bounds_GPa": [135, 135], "shear_modulus_bounds_GPa": [56.9, 61.3], "universal_anisotropy_index": 0.39, "bulk_over_shear_modulus": 2.29, "young_moduli_along_x_y_z_GPa": [135, 135, 171], "linear_compressibilities_along_x_y_z_per_TPa": [2.56, 2.56, 2.28], "longitudinal_sound_speed_km_per_s": 4.76, "transverse_sound_speed_km_per_s": 2.5, "mean_sound_speed_km_per_s": 2.8, "debye_temperature_K": 345, "minimum_lattice_thermal_conductivity_W_per_m_K": 0.93}, "ground_state": {"method": "r²SCAN", "program": "our DFT code", "energy_above_hull_meV_per_atom": 24, "magnetic_order_without_4f_moments": "none"}, "notes_on_the_results": {"notes": ["The remaining notes are on the crystal's structure and ground state.", "Another structure of this formula, one from the Materials Project in space group C2/c, lies 7 meV per atom below the crystal.", "The ground state's band edges weren't searched for again with spin–orbit coupling, so its gap with that may be too wide."]}, "run_times": {"this_property": ["Our DFT code, r²SCAN relaxation in a fixed cell for the elastic constants, 4 runs (10 atoms, 5×5×5 k-mesh): from 14 s (4 steps) to 21 s (5 steps) on 16 vCPUs (AMD EPYC), summing to 66 s.", "Our DFT code, r²SCAN relaxation in a fixed cell for the elastic constants (10 atoms, 5×5×5 k-mesh, 4 steps): 16 s on 4 vCPUs (AMD EPYC).", "Together these used 19 vCPU-minutes."]}}